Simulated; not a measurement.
{"formula": "Ir2PdZn4", "space_group": "I4/mmm", "property": "plasma frequency and Fermi velocity", "method": {"name": "r²SCAN", "program": "The DFT code and BoltzTraP2 26.3.1", "known_error": "In our tests on 28 metals, its plasma frequencies missed the measured ones by 13% in the median and were mostly too high, most of all in the magnets Fe and FeSn, at 1.7 and 2.6 times the measured."}, "notes": ["BoltzTraP2 interpolated the bands from 180 irreducible k-points. The sums over the Fermi surface are at 300 K, without spin–orbit coupling. The plasma frequency is Drude's, unscreened. All electrons are taken to have one mean free path λ, which isn't calculated. Correlations that make electrons heavier are left out."], "structure": {"cell": {"a": 5.955, "c": 5.924}, "sites": [["Ir", "4c", 0, 0.5, 0], ["Pd", "2a", 0, 0, 0], ["Zn", "8f", 0.25, 0.25, 0.25]], "relaxed_in": "r²SCAN", "starting_structure": "a calculated one from the Alexandria database"}, "values": {"plasma_frequency_eV": 4.48, "rms_fermi_velocity_1e5_m_per_s": 8.23, "resistivity_times_mean_free_path_1e-16_ohm_m2": 21.3, "lowest_plasma_frequency_eV": 3.57, "highest_plasma_frequency_eV": 4.87, "resistivity_times_mean_free_path_along_best_axis_1e-16_ohm_m2": 18.4, "resistivity_times_mean_free_path_along_worst_axis_1e-16_ohm_m2": 31.2}, "ground_state": {"method": "r²SCAN", "program": "dft", "energy_above_hull_meV_per_atom": 25, "magnetic_order": "none"}, "notes_on_the_results": {"notes": ["The plasma frequency is 4.87 eV in the ab plane and 3.57 along c, with a root mean square of 4.48. On their own k-mesh, these sums have 0.17 states per eV and atom at the Fermi level.", "The resistivity times λ is 18.4 × 10⁻¹⁶ Ω m² in the ab plane and 31.2 along c, with a harmonic mean of 21.3."]}, "run_times": {"this_property": ["r²SCAN single point with band energies, 2 runs (7 atoms, 8×8×8 k-mesh): 14 s (bands at 75 k-points) and 20 s (bands at 180 k-points) on 4 vCPUs (AMD EPYC).", "r²SCAN single point with band energies (7 atoms, 8×8×8 k-mesh, bands at 320 k-points): 9 s on 16 vCPUs (AMD EPYC).", "BoltzTraP2, band interpolation and Boltzmann transport, 2 runs (7 atoms, 6 bands): 10 s (75 irreducible k-points) and 10 s (180 irreducible k-points) on 4 vCPUs (AMD EPYC).", "Together these used 6.0 vCPU-minutes."]}}